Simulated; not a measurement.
{"formula": "La3MnO6", "space_group": "Cmc2_1", "property": "refractive index and optical absorption", "method": {"name": "r²SCAN+U by independent particles, moved to HSE06's gap, without excitons, local fields, phonons or spin–orbit coupling", "program": "dft", "known_error": "We have no test on magnets, and in our tests on 54 other crystals with direct gaps over 1.2 eV, it missed the refractive index measured below the gap by 3% on average."}, "notes": ["The onsets share the error of HSE06's gap. In our tests on 44 magnetic insulators of 3d metals, HSE06 missed the measured gap, mostly an edge of absorption, by 0.7 eV on average, and was usually too wide.", "Coordinates of k are in the reciprocal axes of the conventional cell.", "The remaining notes are on the crystal's structure and ground state.", "In our tests on oxides, the gap in r²SCAN with a U missed measured ones by 0.5 eV on average, and was about as often too wide as too narrow.", "r²SCAN+U can choose the wrong magnetic order, or give one to a crystal that really has none."], "caution": "Some of these results are doubtful; see the notes after them.", "values": {"refractive_index_at_long_wavelengths": 2.02, "electronic_permittivity": 4.09, "refractive_index_at_589_nm": 2.12, "refractive_index_at_589_nm_by_polarisation": {"along a": 2.12, "along b": 2.1, "along c": 2.14}, "birefringence_at_long_wavelengths": 0.055, "birefringence_at_589_nm": 0.037, "abbe_number": null, "onset_of_direct_absorption_at_1_per_μm_eV": 2.28, "onset_above_band_gap_eV": 0.03, "onset_of_direct_absorption_at_10_per_μm_eV": 4.42, "direct_absorption_at_589_nm_per_μm": 0, "efficiency_of_an_ideal_solar_cell_0.5_μm_thick_by_direct_absorption_percent": 15.3}, "structure": {"cell": {"a": 9.507, "b": 11.722, "c": 5.722}, "sites": [["La", "4a", 0, 0.1054, 0], ["La", "8b", 0.199, 0.3882, 0.0379], ["Mn", "4a", 0, 0.3223, 0.5704], ["O", "4a", 0, 0.2832, 0.2483], ["O", "4a", 0, 0.4515, 0.7546], ["O", "8b", 0.1543, 0.2472, 0.7309], ["O", "8b", 0.1572, 0.0102, 0.2717]], "relaxed_in": "r²SCAN+U (U = 1.7 eV on Mn)", "starting_structure": "a calculated one from the Open Quantum Materials Database"}, "ground_state": {"method": "r²SCAN+U", "program": "dft", "energy_above_hull_meV_per_atom": 84, "magnetic_order": "ferromagnetic", "kind_of_order_is_decided_in_this_method": false}, "notes_on_the_results": {"notes": ["Every transition is moved up by 1.28 eV, which makes the least direct gap 2.27 eV, as in HSE06. That is also its band gap, to within 0.02 eV.", "The transition across r²SCAN+U's least direct gap, at the zone-boundary point k = (0, 1, 0), is forbidden or nearly so: its Kane energy 2|p|²/m is under 0.01 eV. No transition at that point up to 3.0 eV higher has a mean Kane energy of 1 eV.", "Some polarisation reaches 1 per μm at 2.27 eV, and at 2.57 eV all of them do, a spread of 0.30 eV. By axis, it is first reached at 2.27 eV along a, 2.55 eV along b and 2.27 eV along c.", "Up to 9 eV, the mean ε₂, smoothed by 0.1 eV, has peaks of 0.53 at 2.5 eV, 0.54 at 3.4 eV, 0.79 at 4.5 eV and 5.0 at 7.8 eV.", "The mean index rises by 0.0230 from 656 to 486 nm, for an Abbe number of 48.7, which doesn't count, since the crystal absorbs at or near those wavelengths.", "Sunlight (AM1.5G) offers 9.7 mA/cm² above the band gap of 2.25 eV, of which a film 500 nm thick on a mirror, with no reflection at its front, absorbs 8.5. With only the radiative loss of a perfect absorber with that gap, a film's efficiency would be 15.3%. That is as uncertain as the absorption near the edge.", "The shift exceeds the gap that it corrects, so the strength of the absorption near the edge is uncertain. Where that absorption is strong, the index is uncertain too, even at long wavelengths. In a magnet one shift for all transitions is crude, and those within an ion's own shell, which colour many such crystals, are missing. r²SCAN+U misplaces the f levels of La, so the transitions from or to them are unreliable.", "The remaining notes are on the crystal's structure and ground state.", "The magnetic order is undecided, since the lowest states are too close to rank with confidence.", "The gap depends on the order: in r²SCAN+U and on the same k-points, another state, with opposed spins and no net moment, has a gap that is 0.15 eV wider."]}, "run_times": {"this_property": ["HSE06 single point with band energies (20 atoms, 36 k-points, bands at 6 k-points, spin-polarised): 84 s on 16 vCPUs (AMD EPYC).", "r²SCAN+U single point with independent-particle optics (20 atoms, 120 k-points, 60-point k-mesh for the optics, 236 bands, k·p interpolation between the k-points, spin-polarised): 86 s on 16 vCPUs (AMD EPYC).", "r²SCAN+U single point with independent-particle optics (20 atoms, 120 k-points, 1 k-point for the optics, 109 empty bands, spin-polarised): 72 s on 16 vCPUs (AMD EPYC).", "Together these used 65 vCPU-minutes."]}}